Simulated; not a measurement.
{"material": "amorphous SiO₂/largely crystalline HfO₂ with an oxide layer of 50% Dy and 50% Y", "family": "dipole layers between amorphous silica and largely crystalline hafnia", "design": {"dopant": "Dy", "codopant": "Y", "share": 50}, "added_cations_1e14_per_cm2": {"Dy": 3.63, "Y": 3.63}, "method": "Learned potentials made this structure. NEP89 quenched the two films, and PET-MAD relaxed them, and then, with every mass set to 25 u, melted the middle of the stack at 5000 K, held it at 3200 K for 4.5 ps, cooled it to 1400 K in 9 ps and then to 100 K, and relaxed it. r²SCAN in our DFT code at 500 eV (PAW, Γ point, dipole correction) then relaxed it for up to 12 steps, towards 0.12 eV/Å. Atoms tagged 0 stayed where the potentials put them, and those tagged 2 moved as one body. The undoped stacks' and crystalline oxides' values were calculated beforehand in our DFT code, with the same PAW files. A threshold shift is the vacuum step of a blank, which is the same stack with a layer of HfO₂, less this stack's. The learned potential is poor for open 4f shells, so it melted Y in place of Dy, and only the DFT relaxation tells the two apart. There Dy is trivalent, with its 4f electrons held in the core, so their levels are left out of the gap.", "check_against_measurements": "This method missed its check: for six elements, differences between mean shifts were 0.32 V off, where 0.25 was allowed and predicting no change gives 0.44. That supports a large change's direction, and not its size. The other quantities are unchecked. Measured with Dy alone, in other stacks: about −0.25 V from a 1 nm cap, of which an unknown share reached the interface (Van Elshocht et al., Journal of Vacuum Science and Technology B 27, 209, 2009). Measured with Y alone, in other stacks: −0.14 V for 0.1 nm of its oxide, and −0.22 V for 0.7 nm (Zheng et al., IEEE Transactions on Electron Devices, 2022).", "limits": "There is no silicon channel, gate metal or fixed charge, and the layer was put at the interface by hand. The potentials have no explicit long-range electrostatics. PET-MAD's energies favour large dipoles more than r²SCAN's do, so it probably exaggerates differences between layers. The slab's free faces can set its gap. The melt's height is fixed by an assumed volume for each oxide, which the added thickness mostly repeats.", "note": "This is one small glass. Its step scatters from glass to glass by 0.6 to 1.2 V, depending on the layer, so only the mean of many is a prediction. A state's shares are as our DFT code divides it among the atoms, and another division would give other shares.", "caution": "Some of these results are doubtful; see the notes after them.", "zero_of_the_shifts": "The blank only adds HfO₂ to HfO₂, which should shift nothing, yet its vacuum step lies 0.26 ± 0.05 V from that of the stack with no layer, for an unknown cause. So the zero of these shifts is unsure by about that much, and those from the blank were mostly more negative than the measured ones.", "threshold_shift_of_all_cells_V": {"mean": -0.301, "standard_error": 0.07, "cells": 128, "mean_from_the_stack_with_no_layer": -0.036}, "r2SCAN": {"vacuum_step_hafnia_less_silica_eV": -1.798, "slab_gap_eV": 3.339, "highest_filled_state_shares": {"O": 0.94, "Si": 0.01, "Hf": 0.01, "Y": 0.03, "Dy": 0.01}, "lowest_empty_state_shares": {"O": 0.39, "Si": 0.0, "Hf": 0.61, "Y": 0.0, "Dy": 0.0}, "threshold_shift_V": 0.121, "largest_force_left_eV_per_angstrom": 0.091, "dopants": {"Dy": {"effective_coordination_number": 5.63, "oxygen_bond_angstrom": 2.286, "share_of_its_oxygens_on_Si": 0.35, "share_of_its_oxygens_on_Hf": 0.74}, "Y": {"effective_coordination_number": 4.71, "oxygen_bond_angstrom": 2.248, "share_of_its_oxygens_on_Si": 0.53, "share_of_its_oxygens_on_Hf": 0.58}}, "Si_O_Si_bridges": 40, "oxygens_on_one_Si": 16, "O_O_bonds": 0}, "structure_from_the_learned_potentials": {"cell_angstrom": [10.5, 10.5, 29.0], "elements": "O O O O Si O O Si Si Si O O Si O O O O Si Si O O O O O Si Si O Si O O O O O Si Si Si O Si Si Si Si O O O O O O Si O O O O O O O O O O Si Si Si O O Si O O Si O O O Si O O O Hf O O Hf O O O Hf O O Hf O Hf Hf O O O O Hf Hf Hf O O O Hf Hf O O O O O O O Hf Hf Hf Hf O O Hf Hf O O O O Hf O O Hf Hf O Hf O Hf O O O Hf O O O O O O Hf O O O O O O O Y O O O Y Dy O O Y Dy O Dy O O O Y Dy O", "tags": "01001011111001110110111010011010100000000111001001101010000100000110111021211212122221222112111221122222221111111222111112112112121212122222121111111111111111111111", "positions_angstrom": [[6.782, 2.084, 7.42], [9.605, 8.447, 10.495], [2.41, 1.189, 8.217], [6.141, 0.869, 5.18], [1.357, 6.263, 12.025], [6.708, 7.78, 6.448], [3.809, 8.44, 11.316], [10.392, 2.044, 10.932], [10.404, 5.056, 9.714], [7.075, 7.752, 12.213], [3.809, 6.321, 18.364], [4.824, 8.987, 5.301], [7.979, 6.825, 6.866], [5.492, 2.332, 11.933], [4.579, 6.061, 10.012], [1.126, 5.848, 10.461], [10.348, 5.186, 8.102], [2.395, 0.522, 9.689], [8.634, 7.366, 9.818], [9.706, 1.882, 7.822], [1.227, 1.124, 10.663], [8.138, 6.944, 13.235], [9.065, 5.824, 10.18], [5.014, 4.557, 7.617], [4.864, 2.1, 10.474], [10.426, 5.354, 6.486], [1.465, 5.712, 6.035], [2.965, 0.37, 14.756], [2.099, 9.46, 9.293], [2.702, 5.34, 8.312], [10.427, 3.504, 10.224], [10.083, 3.88, 5.93], [10.031, 2.082, 12.486], [9.359, 0.531, 8.657], [7.016, 2.098, 5.807], [4.957, 0.007, 5.908], [5.346, 5.989, 5.358], [6.513, 0.741, 8.277], [1.21, 9.049, 7.94], [5.143, 7.518, 5.968], [9.977, 2.309, 6.276], [7.218, 7.502, 10.608], [8.464, 0.977, 16.006], [0.552, 5.288, 12.984], [9.336, 6.486, 5.991], [7.905, 10.429, 8.295], [3.715, 0.94, 10.499], [2.366, 6.455, 7.185], [0.948, 1.643, 5.941], [7.48, 9.309, 12.561], [6.06, 1.339, 9.681], [7.331, 5.355, 7.056], [9.401, 6.825, 15.667], [8.602, 1.874, 5.467], [4.237, 3.472, 9.785], [1.222, 7.476, 7.731], [6.362, 3.542, 5.407], [3.753, 7.246, 6.831], [2.174, 0.802, 6.621], [4.323, 6.91, 11.381], [5.979, 4.816, 6.337], [10.334, 9.829, 8.216], [5.356, 10.391, 7.506], [4.13, 4.898, 8.933], [1.809, 9.721, 6.593], [3.027, 6.276, 12.259], [6.23, 3.321, 13.033], [3.577, 0.885, 5.801], [9.322, 0.983, 10.225], [5.582, 7.093, 12.449], [8.468, 7.724, 14.664], [8.545, 7.534, 8.186], [7.512, 5.452, 21.993], [2.223, 1.467, 20.182], [2.26, 6.571, 22.29], [0.512, 6.836, 17.8], [1.771, 10.219, 13.707], [9.262, 1.32, 22.291], [9.358, 9.278, 19.809], [7.51, 7.978, 21.801], [2.438, 3.902, 19.498], [4.01, 3.988, 23.39], [4.002, 2.731, 21.807], [5.761, 7.944, 23.753], [2.26, 1.323, 22.291], [5.807, 7.091, 20.071], [5.762, 6.57, 22.285], [4.01, 9.237, 23.388], [2.263, 5.137, 23.82], [4.198, 9.86, 14.155], [5.112, 4.296, 13.581], [0.507, 7.978, 21.804], [7.733, 7.918, 19.662], [2.141, 0.177, 18.187], [4.002, 2.67, 19.733], [5.764, 5.136, 23.814], [0.509, 2.729, 21.809], [5.746, 1.424, 20.159], [5.645, 0.216, 18.102], [5.762, 1.32, 22.29], [9.262, 2.693, 23.762], [2.258, 7.945, 23.759], [5.761, 10.384, 23.816], [2.262, 10.386, 23.818], [4.01, 0.206, 21.998], [7.51, 2.728, 21.806], [5.663, 3.532, 16.678], [9.271, 5.485, 17.339], [7.471, 2.773, 16.281], [0.604, 2.779, 19.652], [3.856, 7.81, 19.657], [2.236, 9.22, 19.592], [2.713, 7.718, 14.898], [0.511, 9.233, 23.389], [7.512, 9.233, 23.387], [9.262, 10.383, 23.818], [7.899, 4.1, 18.16], [4.437, 9.043, 18.151], [5.135, 6.199, 16.053], [7.286, 2.866, 19.678], [9.373, 6.752, 20.176], [7.512, 0.203, 22.0], [1.984, 5.412, 18.217], [2.872, 8.607, 13.102], [9.26, 7.942, 23.756], [0.448, 8.092, 19.569], [9.208, 1.916, 20.024], [7.513, 3.986, 23.386], [5.725, 0.015, 16.212], [9.26, 5.136, 23.816], [3.879, 1.361, 18.189], [0.512, 3.985, 23.393], [2.09, 6.747, 20.161], [5.76, 2.696, 23.758], [5.554, 3.97, 19.616], [0.512, 0.202, 21.998], [0.513, 5.45, 22.0], [2.26, 2.695, 23.763], [9.263, 6.569, 22.286], [4.002, 7.98, 21.804], [0.076, 4.381, 18.54], [4.01, 5.454, 21.999], [7.802, 6.713, 18.0], [0.438, 9.405, 17.723], [1.036, 7.868, 12.398], [3.245, 1.913, 14.843], [3.999, 4.015, 15.331], [7.564, 4.004, 12.461], [2.267, 4.742, 16.484], [2.492, 10.189, 16.219], [9.383, 4.029, 13.463], [7.103, 0.028, 14.538], [7.171, 9.517, 18.598], [9.548, 8.972, 14.379], [0.792, 8.298, 15.832], [9.127, 0.28, 18.143], [7.095, 8.363, 15.24], [9.967, 9.552, 12.219], [0.615, 1.492, 18.133], [6.83, 2.331, 14.302], [7.224, 1.646, 18.092], [4.772, 8.242, 15.893], [5.872, 5.475, 17.887], [8.874, 4.156, 15.741]]}, "structure_after_r2SCAN": {"cell_angstrom": [10.5, 10.5, 29.0], "elements": "O O O O Si O O Si Si Si O O Si O O O O Si Si O O O O O Si Si O Si O O O O O Si Si Si O Si Si Si Si O O O O O O Si O O O O O O O O O O Si Si Si O O Si O O Si O O O Si O O O Hf O O Hf O O O Hf O O Hf O Hf Hf O O O O Hf Hf Hf O O O Hf Hf O O O O O O O Hf Hf Hf Hf O O Hf Hf O O O O Hf O O Hf Hf O Hf O Hf O O O Hf O O O O O O Hf O O O O O O O Y O O O Y Dy O O Y Dy O Dy O O O Y Dy O", "tags": "01001011111001110110111010011010100000000111001001101010000100000110111021211212122221222112111221122222221111111222111112112112121212122222121111111111111111111111", "positions_angstrom": [[6.782, 2.084, 7.42], [9.481, 8.491, 10.488], [2.41, 1.189, 8.217], [6.141, 0.869, 5.18], [1.23, 6.227, 11.992], [6.708, 7.78, 6.448], [3.654, 8.405, 11.141], [10.337, 2.051, 10.918], [10.299, 5.056, 9.702], [6.92, 7.81, 12.06], [3.374, 6.12, 18.067], [4.824, 8.987, 5.301], [7.979, 6.825, 6.866], [5.412, 2.283, 11.867], [4.575, 6.031, 10.012], [1.042, 5.808, 10.436], [10.348, 5.186, 8.102], [2.354, 0.534, 9.679], [8.557, 7.39, 9.804], [9.706, 1.882, 7.822], [1.212, 1.236, 10.601], [7.977, 6.976, 13.03], [8.976, 5.846, 10.17], [5.014, 4.557, 7.617], [4.802, 2.072, 10.41], [10.426, 5.354, 6.486], [1.465, 5.712, 6.035], [2.575, 0.402, 14.457], [2.055, 9.472, 9.308], [2.702, 5.34, 8.312], [10.272, 3.515, 10.238], [10.083, 3.88, 5.93], [9.951, 2.038, 12.467], [9.359, 0.531, 8.657], [7.016, 2.098, 5.807], [4.957, 0.007, 5.908], [5.346, 5.989, 5.358], [6.513, 0.741, 8.277], [1.21, 9.049, 7.94], [5.143, 7.518, 5.968], [9.977, 2.309, 6.276], [7.079, 7.529, 10.473], [8.058, 0.88, 15.731], [0.484, 5.228, 12.975], [9.336, 6.486, 5.991], [7.905, 10.429, 8.295], [3.685, 0.894, 10.487], [2.366, 6.455, 7.185], [0.948, 1.643, 5.941], [7.308, 9.368, 12.407], [6.032, 1.327, 9.667], [7.331, 5.355, 7.056], [9.059, 6.721, 15.47], [8.602, 1.874, 5.467], [4.186, 3.447, 9.742], [1.222, 7.476, 7.731], [6.362, 3.542, 5.407], [3.753, 7.246, 6.831], [2.174, 0.802, 6.621], [4.205, 6.903, 11.323], [5.979, 4.816, 6.337], [10.334, 9.829, 8.216], [5.356, 10.391, 7.506], [4.13, 4.898, 8.933], [1.809, 9.721, 6.593], [2.903, 6.295, 12.203], [6.088, 3.371, 12.881], [3.577, 0.885, 5.801], [9.305, 0.946, 10.232], [5.434, 7.184, 12.386], [8.215, 7.708, 14.484], [8.545, 7.534, 8.186], [7.046, 5.233, 21.657], [1.753, 1.253, 19.841], [1.794, 6.352, 21.953], [0.142, 6.673, 17.514], [1.454, 10.236, 13.339], [8.796, 1.101, 21.955], [8.926, 9.079, 19.49], [7.044, 7.76, 21.465], [1.988, 3.684, 19.169], [3.544, 3.769, 23.053], [3.536, 2.512, 21.47], [5.294, 7.725, 23.416], [1.794, 1.104, 21.955], [5.36, 6.892, 19.746], [5.296, 6.351, 21.948], [3.543, 9.018, 23.051], [1.797, 4.918, 23.483], [3.864, 9.938, 13.904], [4.935, 4.368, 13.306], [0.041, 7.759, 21.467], [7.284, 7.757, 19.341], [1.676, 0.043, 17.876], [3.553, 2.478, 19.407], [5.297, 4.917, 23.477], [0.042, 2.51, 21.472], [5.281, 1.215, 19.839], [5.202, 0.059, 17.826], [5.295, 1.101, 21.953], [8.795, 2.474, 23.425], [1.792, 7.726, 23.423], [5.294, 10.165, 23.48], [1.795, 10.167, 23.481], [3.544, -0.014, 21.661], [7.044, 2.509, 21.469], [5.282, 3.442, 16.402], [8.858, 5.399, 17.14], [7.118, 2.696, 16.08], [0.141, 2.593, 19.325], [3.414, 7.62, 19.321], [1.82, 9.03, 19.253], [2.502, 7.727, 14.668], [0.044, 9.014, 23.052], [7.045, 9.014, 23.05], [8.795, 10.164, 23.482], [7.478, 3.989, 17.958], [4.036, 8.849, 17.818], [4.763, 6.076, 15.785], [6.836, 2.692, 19.379], [8.915, 6.536, 19.807], [7.045, -0.016, 21.663], [1.568, 5.209, 17.903], [2.651, 8.623, 12.868], [8.794, 7.722, 23.419], [0.029, 7.915, 19.255], [8.753, 1.698, 19.703], [7.046, 3.767, 23.05], [5.345, -0.099, 15.951], [8.793, 4.916, 23.479], [3.435, 1.186, 17.871], [0.045, 3.766, 23.056], [1.644, 6.55, 19.844], [5.293, 2.477, 23.421], [5.092, 3.765, 19.311], [0.045, -0.017, 21.662], [0.046, 5.231, 21.663], [1.793, 2.476, 23.427], [8.796, 6.35, 21.95], [3.536, 7.761, 21.467], [-0.346, 4.219, 18.263], [3.543, 5.235, 21.662], [7.319, 6.605, 17.667], [0.028, 9.238, 17.431], [0.827, 7.806, 12.331], [2.862, 1.946, 14.523], [3.685, 4.036, 14.984], [7.475, 3.997, 12.383], [1.89, 4.592, 16.162], [2.014, 10.217, 15.882], [9.288, 3.973, 13.405], [6.652, 0.054, 14.245], [6.732, 9.375, 18.327], [9.362, 8.898, 14.271], [0.524, 8.117, 15.585], [8.683, 0.099, 17.816], [6.826, 8.356, 14.993], [9.816, 9.637, 12.196], [0.146, 1.341, 17.797], [6.54, 2.344, 14.144], [6.784, 1.495, 17.802], [4.536, 8.126, 15.597], [5.446, 5.326, 17.636], [8.562, 4.061, 15.586]]}, "notes_on_the_results": {"known_limit": "Where our DFT code holds a lanthanide's 4f shell in the core, it uses pslibrary's PAW files with an added f projector. That projector was set by agreement with VASP, so a repeat in VASP isn't wholly independent. "}, "run_times": ["melt and quench of 2 cells with the learned potential PET-MAD, 64 runs (164 atoms): 2,441 to 5,552 s each on 4 vCPUs (AMD EPYC, Intel Xeon).", "r²SCAN relaxation in our DFT code, 128 runs (164 atoms): 108 to 2,228 s each on 16 vCPUs (AMD EPYC, Intel Xeon).", "HSE06 single point in our DFT code, 4 runs (164 atoms): 458 to 1,429 s each on 16 vCPUs (AMD EPYC, Intel Xeon)."]}